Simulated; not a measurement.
{"formula": "Co2TiIn", "space_group": "P4/mmm", "property": "orbital make-up of the electronic states", "method": {"name": "r²SCAN, with Löwdin's projections of the states", "program": "our DFT code", "known_error": "In our tests on 61 crystals, our DFT code and VASP agreed within 0.05 eV on a centre and 1 point on a share nine times in ten, but another choice of orbitals often changes a share by 10 to 60% of itself, and typically moves a centre by 0.1 eV, or by 0.3 for an early metal's d and 0.7 for a metal's p."}, "notes": ["Our DFT code projects the states on free atoms' orbitals, made orthogonal by Löwdin's method, and our own script averages over energy, so counts and shares are approximate.", "A shell's centre is the mean energy of the middle 80% of its filled states, over all its element's atoms, and its marks are the means around their 10% and 90% points. Its count includes its share of the bonds, so a formally empty shell has one too.", "Energies are from the Fermi level, and states are counted down to −12 eV, or −17 for Ti 3d, In 5s and In 5p. A shell may have gaps between its marks, so its centre is a mean and needn't be a level. Weight in a distant band can pull a mark far out, and the centre too.", "Densities of states are of both spins, and are converged to about 5%, except beside narrow peaks and in dips. Those at the Fermi level are averaged over about 0.1 eV, so beside a steep edge they take in its tail.", "The rest of the states lies in shells that aren't named, such as most elements' outer s, or in no orbital, as between the atoms. Most metals' empty p shells aren't projected on, so their neighbours' counts and shares take in part of that weight.", "These states are calculated without spin–orbit coupling, which would split In 5p.", "The remaining notes are on the crystal's structure and ground state.", "r²SCAN puts the magnetic metals Cr, Fe and Co too low in energy beside many of their compounds, so one that has been made can seem unstable, most of all where that element is among its competing phases.", "r²SCAN can give a metal moments that are too large, or that the real one lacks, and can choose the wrong order."], "structure": {"cell": {"a": 3.037, "c": 6.178}, "sites": [["Co", "2g", 0, 0, 0.2211], ["Ti", "1c", 0.5, 0.5, 0], ["In", "1d", 0.5, 0.5, 0.5]], "relaxed_in": "r²SCAN", "starting_structure": "a calculated one from the Open Quantum Materials Database"}, "values": {"filled_shells": {"Co 3d": {"electrons_per_atom": 7.9, "centre_eV": -1.92, "lower_mark_eV": -3.4, "upper_mark_eV": -0.7}, "Ti 3d": {"electrons_per_atom": 2.9, "centre_eV": -1.99, "lower_mark_eV": -3.7, "upper_mark_eV": -0.5}, "In 5s": {"electrons_per_atom": 1.1, "centre_eV": -6.43, "lower_mark_eV": -9.4, "upper_mark_eV": -2.7}, "In 5p": {"electrons_per_atom": 2.6, "centre_eV": -3.58, "lower_mark_eV": -7.5, "upper_mark_eV": -0.7}}, "states_at_the_fermi_level_per_eV_per_atom": 0.49, "mean_states_per_eV_per_atom_in_ranges_from_the_fermi_level": {"−1.5 to 0 eV": 1.3, "−0.3 to 0 eV": 0.69, "0 to 0.3 eV": 0.32, "0 to 1.5 eV": 0.46}, "shares_at_the_fermi_level_percent": {"Co 3d": 47, "Ti 3d": 24, "In 5p": 15, "In 5s": 1, "the rest": 13}, "states_at_the_fermi_level_per_eV_per_atom_of_its_element": {"Co 3d": 0.46, "Ti 3d": 0.47, "In 5s": 0.02, "In 5p": 0.3}}, "ground_state": {"method": "r²SCAN", "program": "our DFT code", "energy_above_hull_meV_per_atom": 40, "magnetic_order": "antiferromagnetic"}, "notes_on_the_results": {"notes": ["Within 1.5 eV of the Fermi level the density of states, per eV and atom and averaged over about 0.1 eV, is highest (2.78) at the lower end of that range. Within 1.5 eV of the Fermi level it is lowest (0.11) at +0.75 eV.", "The remaining notes are on the crystal's structure and ground state.", "The crystal lies 40 meV per atom above another structure of this formula, one from the Materials Project in space group Fm-3m."]}, "run_times": {"this_property": ["Our DFT code, r²SCAN single point with density of states (8 atoms, 432 k-points, 2,904-point k-mesh for the density of states, spin-polarised): 25 s on 16 vCPUs (AMD EPYC)."]}}